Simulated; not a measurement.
{"formula": "CsAlSiO4", "space_group": "Pna2_1", "property": "Seebeck coefficient against doping and temperature", "of": {"carriers": "holes"}, "method": {"name": "Boltzmann equation at a constant relaxation time, on HSE06's bands with spin–orbit coupling, as our own script fitted them to its levels and r²SCAN's", "program": "The DFT code and BoltzTraP2 26.3.1", "known_error": "In our only tests with gaps over 1 eV in r²SCAN, on three oxides and TiCoSb, whose gaps reach 2.2 eV, it fell short of all 14 measured coefficients, typically by a third. Our checks add no k-points between the lines that a note describes, so a value can occasionally be off by several times what they show, above all where many bands cross near an edge, as in a supercell."}, "notes": ["Each mass is that of one parabolic band with as many holes and the same conductivity or Seebeck coefficient.", "The values without an axis are for grains of all orientations side by side.", "While one sign of carrier conducts, the coefficient depends on how the relaxation time changes with energy, and not on its length. The second set of values has scattering in proportion to the density of states, which in doped crystals missed measurements by more, nearly always falling short, and sometimes had the wrong sign.", "Doping only moves the Fermi level in the static crystal's bands, which is crude at 10²¹ per cm³. Phonon drag and polarons are left out, and whether the crystal can be so doped or so heated isn't calculated.", "The remaining notes are on the crystal's structure and ground state.", "The gap in r²SCAN is typically 20 to 30% too narrow, by our tests."], "caution": "Some of these results are doubtful; see the notes after them.", "values": {"net_doping_per_cm3": [1e+18, 1e+19, 1e+20, 1e+21], "seebeck_coefficient_microvolt_per_K": {"300 K": [726, 528, 335, 159], "600 K": [802, 603, 405, 209], "900 K": [834, 636, 438, 240]}, "seebeck_coefficient_with_scattering_by_density_of_states_microvolt_per_K": {"300 K": [616, 418, 228, 96], "600 K": [745, 546, 350, 170], "900 K": [802, 604, 406, 215]}, "seebeck_coefficient_by_axis_microvolt_per_K": {"a": {"300 K": [793, 595, 395, 191], "600 K": [826, 627, 428, 226], "900 K": [842, 644, 445, 244]}, "b": {"300 K": [701, 503, 309, 134], "600 K": [773, 575, 377, 180], "900 K": [805, 607, 408, 210]}, "c": {"300 K": [705, 507, 315, 151], "600 K": [802, 604, 406, 214], "900 K": [850, 651, 453, 258]}}, "conductivity_over_relaxation_time_1e18_per_ohm_m_s": {"300 K": [0.0092, 0.092, 0.9, 7.9], "600 K": [0.0067, 0.067, 0.67, 6.2], "900 K": [0.0054, 0.053, 0.53, 5.0]}, "conductivity_over_relaxation_time_by_axis_1e18_per_ohm_m_s": {"a": {"300 K": [0.0072, 0.072, 0.74, 8.3], "600 K": [0.0074, 0.074, 0.74, 7.3], "900 K": [0.0063, 0.063, 0.63, 6.1]}, "b": {"300 K": [0.011, 0.11, 1.0, 8.2], "600 K": [0.0063, 0.063, 0.62, 5.5], "900 K": [0.0044, 0.044, 0.44, 4.0]}, "c": {"300 K": [0.0096, 0.096, 0.92, 7.3], "600 K": [0.0064, 0.064, 0.63, 5.8], "900 K": [0.0053, 0.053, 0.53, 5.0]}}, "fermi_level_below_the_valence_band_top_eV": {"300 K": [-0.14, -0.09, -0.02, 0.05], "600 K": [-0.36, -0.24, -0.12, 0.01], "900 K": [-0.6, -0.42, -0.24, -0.05]}, "conductivity_mass_in_electron_masses": {"300 K": [3.1, 3.1, 3.1, 3.6], "600 K": [4.2, 4.2, 4.2, 4.5], "900 K": [5.3, 5.3, 5.3, 5.6]}, "seebeck_mass_in_electron_masses": {"300 K": [6.1, 6.1, 6.2, 6.6], "600 K": [5.4, 5.4, 5.4, 5.2], "900 K": [4.7, 4.7, 4.7, 4.5]}, "highest_power_factor_over_relaxation_time_1e10_W_per_m_K2_s": {"300 K": 20, "600 K": 27, "900 K": 29}, "doping_at_that_power_factor_per_cm3": {"300 K": 1e+21, "600 K": 1e+21, "900 K": 1e+21}, "seebeck_coefficient_at_that_power_factor_microvolt_per_K": {"300 K": 162, "600 K": 209, "900 K": 240}, "gap_of_these_bands_eV": 6.4}, "structure": {"cell": {"a": 8.938, "b": 9.445, "c": 5.435}, "sites": [["Cs", "4a", 0.0007, 0.2017, 0], ["Al", "4a", 0.1833, 0.5842, -0.0087], ["Si", "4a", 0.19, 0.4154, 0.491], ["O", "4a", 0.0099, 0.4116, 0.4908], ["O", "4a", 0.2483, 1.0132, 0.7661], ["O", "4a", 0.2474, 0.7563, 0.9552], ["O", "4a", 0.2481, 0.9808, 0.2486]], "relaxed_in": "r²SCAN", "starting_structure": "a measured one from the Crystallography Open Database"}, "ground_state": {"method": "r²SCAN", "program": "dft", "energy_above_hull_meV_per_atom": 0, "magnetic_order": "none"}, "notes_on_the_results": {"notes": ["The bands are r²SCAN's, corrected by a fit to HSE06's own levels at 36 k-points. Near the edges the fit misses a point that is left out of it by about 4 meV, on average.", "The bands have a gap of 6.40 eV, against a gap of 5.38 eV in r²SCAN with spin–orbit coupling.", "Within 0.3 eV of their top, the valence bands have maxima at Γ (one valley), at the zone-boundary point k = (0.5, 0, 0) (one valley, 0.03 eV lower), at Γ (one valley, 0.06 eV lower), at the zone-boundary point k = (0, 0, 0.5) (one valley, 0.06 eV lower) and further off at other points. Here k is in the reciprocal axes of the conventional cell. Valleys with a barrier of under 15 meV between them count as one. Where two bands cross, the interpolation can make the crossing look like a valley.", "The sums count the calculated bands' states within 1.2 eV of the band edges, with BoltzTraP2's limit on the Fermi function's argument (fd._FD_XMAX) set to 60. For the second set, our script finds the mean squared velocity at each energy in bins of 0.005 meV, on up to eight randomly shifted k-meshes.", "BoltzTraP2 interpolated the bands from 302 k-points that symmetry leaves distinct, and misses further points near the edges by about 1 meV. The crystal's lattice planes lie up to 9.4 Å apart, so each k-point near a band edge was put on a line of 12 across the zone, at right angles to those planes. As a check, the sums were repeated with lines of half as many, and with a Fourier series that is smoother from one line to the next, each time with other random shifts. That changes the given tables of Seebeck coefficients and conductivities by 2% or less, with a coefficient's size taken as at least 86 μV/K and at most 500.", "The highest power factor is sought among the dopings of 10¹⁷ to 10²¹ per cm³ that give the coefficient the carriers' own sign, and leave the Fermi level within 0.5 eV of the gap. At 600 and 900 K it is still rising at one of those limits."]}, "run_times": {"this_property": ["r²SCAN+SOC single point with band energies, 4 runs (28 atoms, 24 k-points): from 27 s (bands at 6 k-points) to 1.9 min (bands at 85 k-points) on 16 vCPUs (AMD EPYC), summing to 4.1 min.", "Gaussian-process model of a hybrid's correction to the bands, 3 runs: 2 s each on 4 vCPUs (AMD EPYC), summing to 6 s.", "HSE06+SOC single point with band energies, 3 runs (28 atoms, 12 k-points, light settings): from 1.7 min to 3.0 min (both of those: bands at 9 k-points) on 32 vCPUs (AMD EPYC), summing to 7.0 min.", "r²SCAN+SOC single point with band energies, 3 runs (28 atoms, 24 k-points, bands at 66 k-points): 3.4 to 4.2 min each on 16 vCPUs (Intel Xeon), summing to 11 min.", "BoltzTraP2, band interpolation and Boltzmann transport, 3 runs (28 atoms, 28 bands): from 64 s to 74 s (both of those: 302 irreducible k-points) on 4 vCPUs (AMD EPYC), summing to 3.5 min.", "BoltzTraP2, band interpolation and search for valleys (28 atoms, 28 bands, 110 irreducible k-points): 7 s on 4 vCPUs (AMD EPYC).", "Together these used 8.0 vCPU-hours."]}}